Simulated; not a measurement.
{"formula": "YMg2ZnSn2", "space_group": "Pmc2_1", "property": "Mössbauer parameters", "of": {"nucleus": "119Sn"}, "method": {"name": "r²SCAN", "program": "dft", "known_error": "In our tests its isomer shifts missed 27 measured ones by 0.12 mm/s on average, and its splittings were typically a quarter off, and too large for tin(II)."}, "notes": ["The parameters are for atoms at rest. Velocities are for the γ ray of 23.87 keV. The splitting has the sign of eQVzz, for the excited level's tabulated quadrupole moment Q of −132 mb (Stone, IAEA, INDC(NDS)-0833, 2021). A site's number counts its element's sites in the structure's order.", "The isomer shift is against CaSnO₃ or SnO₂, from the density at the nucleus by a straight line that is fitted to the measured shifts of 27 sites. How well it ranks similar crystals hasn't been tested.", "Spin–orbit coupling is left out, which can move the gradients at and beside Sn. In our tests it moved some heavy elements' by next to nothing, and Bi's in Bi₂Se₃ by over half.", "Where the asymmetry is near 1, the signs and Vzz's axis say little."], "structure": {"cell": {"a": 4.429, "b": 8.635, "c": 7.34}, "sites": [["Y", "2a", 0, 0.0515, 0], ["Mg", "2a", 0, 0.3341, 0.3768], ["Mg", "2b", 0.5, 0.4292, 0.0571], ["Zn", "2b", 0.5, 0.1812, 0.6689], ["Sn", "2a", 0, 0.349, 0.7701], ["Sn", "2b", 0.5, 0.1365, 0.2829]], "relaxed_in": "r²SCAN", "starting_structure": "a calculated one from the Alexandria database"}, "values": {"sites": {"Sn1": {"isomer_shift_mm_per_s": 1.86, "quadrupole_splitting_mm_per_s": 0.9, "Vzz_1e21_V_per_m2": -10.9, "asymmetry": 0.05, "Vzz_axis": "at 81° to its shortest bond (to Zn)"}, "Sn2": {"isomer_shift_mm_per_s": 1.83, "quadrupole_splitting_mm_per_s": -1.12, "Vzz_1e21_V_per_m2": 12.2, "asymmetry": 0.83, "Vzz_axis": "towards a neighbouring Zn"}}, "mean_isomer_shift_mm_per_s": 1.85}, "ground_state": {"method": "r²SCAN", "program": "dft", "energy_above_hull_meV_per_atom": 118, "magnetic_order": "none"}, "notes_on_the_results": {"notes": ["By Löwdin's projections, Sn1's valence shell holds 1.66 s and 4.10 p electrons, of which the p orbital along the axis of Vzz holds 1.43 electrons, and the two across it 1.34 each on average; Sn2's valence shell holds 1.51 s and 3.86 p electrons, of which the p orbital along the axis of Vzz holds 1.26 electrons, and the two across it 1.30 each on average. These counts move charge from anions to cations, so they compare only between sites with like neighbours, and to about 0.03 electron. In our tests an imbalance of under 0.2 electron followed the gradient poorly. In a few test crystals an s electron was worth about +3.6 mm/s of shift, and a p electron −0.4."]}, "run_times": {"this_property": ["r²SCAN single point with electric field gradients, 2 runs (12 atoms): 10 s (320 k-points) and 29 s (672 k-points) on 16 vCPUs.", "r²SCAN single point (12 atoms, 320 k-points): 16 s on 16 vCPUs (AMD EPYC).", "Together these used 15 vCPU-minutes."]}}